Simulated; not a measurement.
{"formula": "Ag3SbSe4", "space_group": "I-42m", "property": "dielectric response", "method": {"name": "r²SCAN perturbation theory for the field, and r²SCAN+rVV10 finite displacements for the vibrations, at 0 K", "program": "dft", "known_error": "In our tests against measurements, in r²SCAN, electronic permittivities were typically 5% off (81 crystals)."}, "notes": ["HSE06, or a U, can also open a gap in a crystal that is really a metal, and an insulator's response then doesn't apply to it.", "The remaining notes are on the crystal's structure and ground state.", "The ground state's two gaps alone don't show whether spin–orbit coupling has inverted the bands.", "r²SCAN+rVV10 puts Cu's and Ag's filled d levels too high, so such a compound's gap is typically 0.6 to 1.1 eV too narrow, and can close."], "values": {"static_permittivity": null, "electronic_permittivity": null, "ionic_permittivity": null, "refractive_index": null, "principal_refractive_indices": null, "birefringence": null, "reflectance_below_the_gap": null, "electronic_polarisability_Å3_per_formula_unit": null, "static_permittivity_tensor": null, "electronic_permittivity_tensor": null, "born_charges_e": null, "infrared_active_frequencies_cm-1": null, "permittivity_that_each_adds": null, "other_optical_frequencies_cm-1": null, "highest_polar_longitudinal_frequency_cm-1": null}, "structure": {"cell": {"a": 6.04, "c": 11.898}, "sites": [["Ag", "2a", 0, 0, 0], ["Ag", "4d", 0, 0.5, 0.25], ["Sb", "2b", 0, 0, 0.5], ["Se", "8i", 0.2414, 0.2414, 0.3765]], "relaxed_in": "r²SCAN+rVV10", "starting_structure": "a calculated one from the Alexandria database"}, "ground_state": {"method": "r²SCAN+rVV10", "program": "dft", "energy_above_hull_meV_per_atom": 52, "magnetic_order": "none"}, "notes_on_the_results": {"notes": ["No permittivity is given. In r²SCAN+rVV10 the crystal has no gap, so it screens a steady field completely.", "The crystal has no gap in r²SCAN+rVV10, and a separate run found one of 0.51 eV in HSE06. Band gap in HSE06, with spin–orbit coupling: 0.42 eV, against 0.51 eV without it."]}}